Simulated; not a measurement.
{"fragment": "TaBr5", "formula": "TaBr5", "covered_by": "CH3CH(CH2)CH3*, 5 in the cell, or 3.6 a nm²", "abbreviations": {"CH3CH(CH2)CH3": "isobutyl, C4H9"}, "face": "Al₃Ta(110)", "about": "Part of a network of reactions for the thermal atomic layer deposition of Al3Ta on itself. The slab was cut from the crystal at rev-vdW-DF2's lattice (a = 3.846, c = 8.550 Å), and is 8.1 Å thick, with its lowest 57% of atoms held and Al outermost. In rev-vdW-DF2 it had the lowest surface energy of 23 endings of 9 low-index faces that aren't polar, each in its smallest cell, at chemical potentials midway between those of the film's equilibria with its two neighbouring solids. In rev-vdW-DF2's tests of this slab with Cl, CO and an adatom, a finer k-mesh than the energies' moved an energy of adsorption by up to 0.01 eV (0.7%), a wider cell (where the site was the same) by 0.01 eV (0.6%), and more held layers by 0.04 eV (2.3%), where the percentages are of those energies' mean size.", "method": "Plane-wave PAW DFT in our DFT code. rev-vdW-DF2 made the structures and vibrations, from starts that learned potentials proposed, and r²SCAN+rVV10, optB88-vdW and RPBE are single points on those structures. optB88-vdW is close kin to rev-vdW-DF2, so their agreement shows little. RPBE has no dispersion, so it binds large fragments too weakly, to the slab and to each other. A star marks what is adsorbed. Energies are electronic, with no zero-point energy unless they say so. PET-MAD ran with D3 dispersion. The slab is Al66Ta18, with its lowest 48 atoms held, in a cell of 1.40 nm² by 27.5 Å, with a dipole correction. Its k-mesh is 2×2 shifted for structures and 3×3 for energies, which are extrapolated from a Gaussian smearing of 0.2 eV. Each energy had a search for lower electronic states. rev-vdW-DF2's also tested for a magnet, and the other methods have spin only where it found one. In a bond or a structure the slab's atoms are marked (s) and the layer's (l), and z is from the slab's highest atom under the layer alone. Atoms count as bonded within 1.22 times the sum of their covalent radii plus 0.1 Å, and hollows of different stacking aren't told apart. Wavenumbers are with the slab held still, so by the reduced mass the stretch of a bond to one of its atoms is too low, by up to about half where that atom is much the lighter. The layer is held still too, so the stretch of a heavy atom's bond to one of its light atoms can be several times too low. The layer's copies are spectators, and whatever the equation names is added to them. Every structure has that same count, which stay whole on the slab but are arranged anew, and its energy is taken against the layer alone, as its own search arranged it, which needn't be the lowest way. What is added can squeeze the spectators into the rest of a small cell, which can cost more than on a wide face at this coverage. Only a metal atom that is added, bare or in a complex, may bond to spectators, and not if one of its ligands is their like. Any other bond to one counts as another species, and so as another step. Whether such a layer would form, or last at a process's temperature, isn't tested here.", "the_layer_alone_in_rev-vdW-DF2": {"copies_by_their_bonds": {"C to 1 Al": 5}}, "known_errors": ["Against 9 binding energies of H, O and small molecules on Ru, Rh and Ir, derived from measurements, the mean absolute error was 0.33 eV (29% of the mean size) in rev-vdW-DF2, 0.49 (43%) in r²SCAN+rVV10, 0.33 (29%) in optB88-vdW and 0.29 (25%) in RPBE. In rev-vdW-DF2, all of them were too strong. RPBE's error is mostly that of NH₃ and two alkanes, which it binds too weakly or not at all. In rev-vdW-DF2, 7 differences between them of over 0.2 eV (0.61 on average) were 25% off, and 100% had the right sign. So rev-vdW-DF2 missed our pass mark (0.2 eV and 25%, with differences under 50% off and 85% right in sign). Trends between faces are barely tested. No measured case had a halogen, a precursor or a large ligand, or was on Mo or a compound.", "In all 26 whole reactions that were checked against tabulated enthalpies (of metal halides, carbonyls and RuO₄), all four methods put the way from the gaseous precursor to the film too far uphill, by a mean 1.6 to 1.9 eV a molecule (47% to 57% of the mean size). Their spread doesn't show this error, and how it's shared among the steps is unknown.", "That check is of clean faces. Among spectators only two values were checked, water's binding among O on Ru and CO's barrier to burning among O on Rh (with 0.44 of a layer, against the measured 0.5), and the mean absolute error was 0.18 eV (20% of the mean size) in rev-vdW-DF2, 0.33 (37%) in r²SCAN+rVV10, 0.18 (21%) in optB88-vdW and 0.27 (30%) in RPBE. These are too few for a pass.", "A lower arrangement may exist. A fragment that is no step's reactant has seldom had such a start.", "Of 161 random states and tops on covered faces, a search twice as long from another seed found one lower by over 0.1 eV for 29 (18%), by 1.12 eV at most, and only a higher one for 25. It found one for 1 of the 2 that had none.", "In 14 random cases with no spin in the narrower cells, VASP's r²SCAN+rVV10 gave the saddles' heights over their two ends within 0.008 eV of this program's on average (1.0% of their mean size), and 0.04 eV at worst."], "search": "The learned potential PET-MAD relaxed 56 starts, and then 40 changes to the lowest. The starts brought the free molecule down onto the layer or into a hole in it, or took its poses from the clean face, so a lower form may lie behind a barrier. Some were set aside, as one of the slab's atoms left its site (5 starts); two spectators came within bonding distance (1 start). Another learned potential relaxed the lowest again. DFT relaxed 6 of the proposed structures.", "reaction": "TaBr5(g) → TaBr5*", "its_energy_eV": {"covered": {"rev-vdW-DF2": -0.45, "r²SCAN+rVV10": -0.57, "optB88-vdW": -0.72, "RPBE": 1.15, "range": "1.87 eV, 259% of their mean size (0.27 eV without RPBE)", "signs": "differ, but only by RPBE's"}, "clean": {"rev-vdW-DF2": -2.36, "r²SCAN+rVV10": -2.64, "optB88-vdW": -2.37, "RPBE": -0.93}}, "rise_from_the_clean_face_eV": {"rev-vdW-DF2": 1.91, "r²SCAN+rVV10": 2.07, "optB88-vdW": 1.65, "RPBE": 2.08, "range": "0.43 eV, 22% of their mean size (0.42 eV without RPBE)", "signs": "agree"}, "entrance": {"about": "A rough estimate of what it costs to get through the layer. PET-MAD pressed the molecule through the layer onto the slab and lifted it off in several ways, and DFT relaxed only the highest point of the lowest one or two, with the height of its centre held and springs that keep its bonds from stretching far, which can raise it. A point whose layer then moved by over 0.8 Å is passed over, so the easiest way in may be lower. It lay 2.5 Å from the slab. That is no saddle, it includes any rearranging of the layer, and the factor has no entropy. In rev-vdW-DF2 it takes 0.9 eV/Å to hold it there, so it's on a steep slope, and the top lies elsewhere. The layer moved by up to 0.5 Å in that relaxation, so a point further in may lie higher.", "above_the_free_molecule_eV": {"r²SCAN+rVV10": 0.78, "optB88-vdW": 0.83, "RPBE": 3.96, "signs": "agree"}, "°C": [200, 300, 400], "log10_Boltzmann_factor": {"rev-vdW-DF2": [-11.1, -9.2, -7.8], "r²SCAN+rVV10": [-8.3, -6.8, -5.8], "optB88-vdW": [-8.8, -7.3, -6.2], "RPBE": [-42.1, -34.8, -29.6], "range": [33.8, 28.0, 23.8], "range_without_RPBE": [2.8, 2.4, 2.0]}}, "in_rev-vdW-DF2": {"bonded": "no bond to the slab", "bonded_on_the_clean_face": "Ta to 4 Al and 1 Ta; Br to 1 Al (×4)", "bonds_to_the_slab_Å": "none, and the nearest contact is 3.55 Å", "own_bonds_Å": {"Ta1–Br2": 2.44, "Ta1–Br3": 2.48, "Ta1–Br4": 2.5, "Ta1–Br5": 2.42, "Ta1–Br6": 2.5}, "bader_charge_e": -0.17, "bader_charges_e": {"Ta1": 2.07, "Br2": -0.42, "Br3": -0.48, "Br4": -0.47, "Br5": -0.4, "Br6": -0.47}, "work_function_eV": {"the_layer_alone": 4.43, "with_it": 4.64}, "wavenumbers_cm-1": "14 18 22 26 30 37 44 55 91 96 103 109 120 183 220 233 256 268", "to_the_nearest_spectators_Å": ["Br6–H(l) 2.89", "Br3–H(l) 2.95", "Br3–H(l) 3.05"], "structure_Å": "Ta1 0.00 0.00 5.44; Br2 -1.34 1.31 7.00; Br3 0.53 0.55 3.09; Br4 2.03 1.29 6.11; Br5 0.87 -2.05 6.38; Br6 -2.07 -1.10 4.58; H(l) -2.30 -3.97 4.78; H(l) 2.27 2.72 2.09; H(l) 3.50 1.16 3.42"}, "notes": ["TaBr5* is bound differently on the clean face (Ta to 4 Al and 1 Ta; Br to 1 Al (×4)), so the two faces' values are of unlike states."], "run_times": ["a search for a fragment's layers with the learned potential PET-MAD (214 atoms): 9,356 s on 16 vCPUs (AMD EPYC).", "anneals by molecular dynamics, and relaxations with a learned potential, and not DFT (149 atoms): 115 s on one shared H100.", "relaxations with a learned potential, and not DFT, 2 runs (149 to 155 atoms): 2 s each on one shared H100.", "rev-vdW-DF2 relaxation of a slab in our DFT code, 10 runs (149 to 155 atoms): 161 to 816 s each on 16 vCPUs (AMD EPYC, Intel Xeon).", "rev-vdW-DF2 single point on a slab in our DFT code, with a search for lower electronic states, 3 runs (149 to 155 atoms): 72 to 432 s each on 16 vCPUs (AMD EPYC, Intel Xeon).", "a search for a fragment's poses with the learned potential PET-MAD (90 atoms): 463 s on 16 vCPUs (AMD EPYC).", "a search for a fragment's poses among spectators with the learned potential PET-MAD (155 atoms): 1,987 s on 16 vCPUs (Intel Xeon).", "r²SCAN+rVV10 single point on a slab in our DFT code, with a search for lower electronic states, 2 runs (149 to 155 atoms): 168 to 186 s each on 16 vCPUs (AMD EPYC).", "optB88-vdW single point on a slab in our DFT code, with a search for lower electronic states, 2 runs (149 to 155 atoms): 74 to 80 s each on 16 vCPUs (AMD EPYC).", "RPBE single point on a slab in our DFT code, with a search for lower electronic states, 2 runs (149 to 155 atoms): 44 to 114 s each on 16 vCPUs (AMD EPYC).", "rev-vdW-DF2 single point on a slab in our DFT code, with a search for lower electronic states, 2 runs (155 atoms): 236 to 672 s each on 32 vCPUs (AMD EPYC, Intel Xeon).", "rev-vdW-DF2 force constants of an adsorbate by finite differences in our DFT code (155 atoms): 679 s on 16 vCPUs (Intel Xeon).", "rev-vdW-DF2 relaxation with a molecule's height held in our DFT code, with the learned potential PET-MAD choosing the steps, 2 runs (155 atoms): 418 to 729 s each on 16 vCPUs (Intel Xeon).", "r²SCAN+rVV10 single point on a slab in our DFT code, with a search for lower electronic states (155 atoms): 321 s on 32 vCPUs (AMD EPYC).", "optB88-vdW single point on a slab in our DFT code, with a search for lower electronic states (155 atoms): 304 s on 32 vCPUs (Intel Xeon).", "RPBE single point on a slab in our DFT code, with a search for lower electronic states (155 atoms): 358 s on 32 vCPUs (Intel Xeon)."]}